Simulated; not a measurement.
{"property": "XPS core-level shifts at a defect", "host": "zinc-blende GaSb", "formula": "GaSb", "space_group": "F-43m", "defect": "Zn on a site of Ga next to a vacancy of Sb", "symbol": "Zn_Ga–v_Sb(0)", "charge": 0, "series": ["Core-level shifts of Zn in zinc-blende GaSb", "Core-level shifts of the host's atoms around a guest on a site of Ga next to a vacancy of Sb in zinc-blende GaSb"], "method": "Every value is calculated by DFT, and not measured, in the plane-wave PAW program VASP 6.6.1. The cell has 216 sites, on a lattice from r²SCAN in our DFT code, with one mean-value k-point, a cutoff of 410 eV, a finer grid for the density than usual and the PAW files Ga_GW, Sb_d_GW and Zn. The Ga that gets a hole has Ga_d_GW instead, whose d shell is in the valence, both with the hole and without, but not in the relaxation or the table of atoms. The start is the lowest state of this charge in an earlier search of many sites, shapes and spins, in r²SCAN and HSE06. Its relaxation is in the meta-GGA r²SCAN, as a closed shell. That state's bonds, charges and core levels are used to choose at most three atoms, within 5.5 Å of the defect. On that structure, r²SCAN, the screened hybrid HSE06 and the GGA PBEsol give each one's binding energy as the difference of two total energies (ΔSCF), without and with a whole core hole. Its electron leaves the cell, the valence electrons relax, and the atoms and the other core electrons are held. The hole has no spin, and there is no spin–orbit coupling. Such an energy holds a constant of the PAW file, so only its shift is given, from a reference in the same supercell. Our own code aligns each cell with the perfect one by its far atoms' core levels, and takes out the potential of a charged defect's images, as Kumagai and Oba's point charges (Phys. Rev. B 89, 195205) in the crystal's calculated static permittivity. Bader charges are from critic2, with the smooth valence density summed in the whole density's basins, so they can differ from all-electron ones. The warm-ups start from neutral atoms' density, which in a charged cell draws a harmless warning from VASP's mixer (BRMIX).", "definitions": "A positive shift is to a higher binding energy. It's that between two peaks of one sample, with one Fermi level, in the limit of few defects. A defect that moves the Fermi level also moves all the peaks together, which isn't counted. A charged defect's own potential is counted, with no screening by free carriers or by a nearby defect of the other sign. The initial-state part is from the Kohn–Sham core level in the ground state, and the screening part is the rest, which is negative where the electrons screen the hole better than at the reference. The final state is the one that an SCF with a closed shell reached, and there are no satellites, widths or intensities. Few atoms lie beside a dilute defect, so a shift doesn't show that its peak could be seen. A small v is a vacancy.", "lab_check": "This method missed its lab check, whose mark was a mean miss of 25%. On 36 shifts of a host's atom with one or two known bonds changed, r²SCAN's mean miss was 0.63 eV, or 56% of the measured shifts' mean size (59% in HSE06 and 52% in PBEsol). Of the 34 that were measured at 0.3 eV or more, it gave 33 the right sign and 1 almost no shift, but it gave the smaller shift of Si–H in silicon the wrong sign. All are lines of O, C, Si, Ge or As, so no metal's line was checked, and none was measured at a lone defect in a bulk crystal. They are of the same bond at a surface, at an interface or in a film, where its strain, screening and charge differ. Our shift was too large in 13 of the 14 where our defect was charged (mostly O–H), and too small in 15 of the 22 where it was neutral. On 6 shifts between two forms of a guest, mostly in heavily doped or implanted samples, r²SCAN's mean miss was 2.55 eV (89%), with every sign right. Most of that miss is from two shifts in SiO₂ between forms of opposite charge, which it made about 2.5 times too large.", "known_error": "In our tests in r²SCAN, a cell about twice as large moved 35 shifts at 16 charged defects by a mean 0.02 eV (1.5% of their mean size) and at most 0.08, and 12 shifts at 6 neutral ones by a mean 0.04 eV (6%) and at most 0.15, at a deep defect in silicon. A cutoff of 600 eV with harder PAW files for the light elements moved 20 shifts by a mean 0.01 eV (0.7%). Like atoms' core levels in the perfect cells differ by up to 0.04 eV, and mostly by under 0.01, so a shift of under 0.1 eV means little. Searching 61 defects again, with three times the random moves, found a lower state at 7 of their 183 stable charges (4%).", "notes": ["With one k-point, atoms that should be alike beside a deep defect in silicon can differ in their places and shifts, and the most shifted of them is the one given. This host's narrow gap probably gives it the same error."], "lines": [{"line": "Zn 2p", "atom": "Zn1", "which": "the defect's own Zn", "neighbours_in_r²SCAN": "3 Sb at 2.57 Å", "Bader_charge_in_r²SCAN_e": 0.32, "against": "the line of Zn_Ga(-1) in the same crystal", "shift_eV": {"r²SCAN": 0.63, "HSE06": 0.68, "PBEsol": 0.55}, "agreement_between_methods": "The three methods agree on the sign. They span 0.13 eV, or 21% of their mean size.", "parts_in_r²SCAN_eV": {"initial_state": 0.44, "screening": 0.19}, "alignment_and_images_included_in_r²SCAN_eV": 0.08, "reference_sites_in_r²SCAN": [{"neighbours": "4 Sb at 2.62 Å", "Bader_charge_e": 0.3}]}, {"line": "Sb 3d", "atom": "Sb4", "which": "the Sb whose bonds the defect changes most, or one of several such, which is on or near a site of its own, 2.6 Å from the nearest part of the defect", "neighbours_in_r²SCAN": "1 Zn at 2.57 Å and 3 Ga at 2.64 to 2.65 Å", "Bader_charge_in_r²SCAN_e": -0.35, "against": "the line of Sb in the perfect crystal", "shift_eV": {"r²SCAN": -0.21, "HSE06": -0.22, "PBEsol": -0.19}, "agreement_between_methods": "The three methods agree on the sign. They span 0.03 eV, or 15% of their mean size.", "parts_in_r²SCAN_eV": {"initial_state": -0.24, "screening": 0.03}, "alignment_and_images_included_in_r²SCAN_eV": -0.07, "reference_sites_in_r²SCAN": [{"neighbours": "4 Ga at 2.65 to 2.66 Å", "Bader_charge_e": -0.31}]}, {"line": "Ga 2p", "atom": "Ga7", "which": "the Ga whose bonds the defect changes most, or one of several such, which is on or near a site of its own, 3.1 Å from the nearest part of the defect", "neighbours_in_r²SCAN": "3 Sb at 2.61 Å", "Bader_charge_in_r²SCAN_e": 0.29, "against": "the line of Ga in the perfect crystal", "note": "With the hole the far atoms feel only part of the charge that they do of a hole in the perfect crystal (57% in r²SCAN, 70% in HSE06 and 61% in PBEsol). So some charge may have fallen towards that hole, or another final state may lie close by, and this shift is less sure.", "shift_eV": {"r²SCAN": 0.27, "HSE06": 0.42, "PBEsol": 0.2}, "agreement_between_methods": "The three methods agree on the sign. They span 0.22 eV, or 74% of their mean size.", "parts_in_r²SCAN_eV": {"initial_state": 0.47, "screening": -0.2}, "alignment_and_images_included_in_r²SCAN_eV": -0.07, "reference_sites_in_r²SCAN": [{"neighbours": "4 Sb at 2.65 Å", "Bader_charge_e": 0.31}]}], "structure_in_r²SCAN": {"shape": "One Zn lies 0.45 Å from a 4-fold site of Ga, with 3 Sb at 2.57 Å. A 4-fold site of Sb is empty, 3.10 Å from the Zn.", "largest_force_eV_per_Å": 0.04, "triplet_above_the_closed_shell_at_this_structure_and_k_point_eV": 0.78, "references": {"Zn_Ga(-1)": "One Zn lies on a 4-fold site of Ga, with 4 Sb at 2.62 Å."}, "primitive_cell_Å": ["3.0663 -3.0663 0.0000", "-3.0662 0.0000 -3.0659", "3.0663 3.0663 0.0000"], "supercell_matrix": [[3, 6, 3], [3, 0, 3], [3, 0, -3]], "nearest_image_Å": 18.4}, "run_times": ["r²SCAN relaxation in VASP, with core levels and a triplet's single point, 2 runs (215 to 216 atoms): 8,690 to 13,062 s each on 16 vCPUs (AMD EPYC, Intel Xeon).", "r²SCAN relaxation of the perfect cell in VASP, with core levels (216 atoms): 5,455 s on 16 vCPUs (Intel Xeon).", "r²SCAN single point in VASP, and its Bader charges in critic2, 3 runs (215 to 216 atoms): 4,101 to 4,642 s each on 16 vCPUs (AMD EPYC, Intel Xeon).", "r²SCAN single points without a core hole and with each, in VASP, from a semilocal warm-up, 5 runs (215 to 216 atoms): 3,869 to 14,146 s each on 16 vCPUs (AMD EPYC, Intel Xeon).", "HSE06 single point without a core hole, in VASP, from a semilocal warm-up, 5 runs (215 to 216 atoms): 12,891 to 22,049 s each on 16 vCPUs (AMD EPYC, Intel Xeon).", "HSE06 single point with a core hole, in VASP, from a semilocal warm-up, 6 runs (215 to 216 atoms): 13,794 to 19,507 s each on 16 vCPUs (AMD EPYC, Intel Xeon).", "PBEsol single points without a core hole and with each, in VASP, from a semilocal warm-up, 5 runs (215 to 216 atoms): 2,411 to 7,724 s each on 16 vCPUs (AMD EPYC, Intel Xeon).", "PBEsol single point without a core hole, in VASP, from a semilocal warm-up (216 atoms): 2,911 s on 16 vCPUs (AMD EPYC)."]}